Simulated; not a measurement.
{"formula": "Zr6In2ON", "space_group": "I4/mmm", "property": "relaxed structure and formation energy", "method": {"name": "r²SCAN", "program": "dft", "known_error": "On compounds other than oxides and halides in our tests, it missed measured formation enthalpies by 0.06 eV per atom and volumes by 1.6% on average. Its competing phases and elements may have used any of our builds. Put on one zero, their energies agreed within 0.13 meV per atom in nine of ten, but about one magnetic run in fifty ended in another state."}, "notes": ["A learned potential took the relaxation's first steps, and DFT finished it. No distortion of lower symmetry was looked for, except any that an order of spins or orbitals brings, so the crystal may be unstable against one.", "The hull is built from a list of measured and predicted phases of these elements, in the same method. Most of those were relaxed by a learned potential and then loosely by DFT, which in a few left the potential's cell as it was.", "In our tests the cohesive energies of 22 transition metals missed by 0.4 eV per atom on average, and a compound carries its elements' errors in proportion.", "The states at the Fermi level are averaged over about 0.1 eV.", "A label such as Zr1 counts that element's sites, in the structure's order.", "Our list of phases has no other structure of this formula, so none was compared."], "structure": {"cell": {"a": 6.22, "c": 9.484}, "sites": [["Zr", "4e", 0, 0, 0.2519], ["Zr", "8h", 0.2515, 0.2515, 0], ["In", "4d", 0, 0.5, 0.25], ["O", "2a", 0, 0, 0], ["N", "2b", 0, 0, 0.5]], "relaxed_in": "r²SCAN", "before_relaxation": {"source": "a calculated one from the Alexandria database", "space_group": "I4/mmm", "cell": {"a": 6.297, "c": 9.403}, "sites": [["Zr", "4e", 0, 0, 0.2519], ["Zr", "8h", 0.2516, 0.2516, 0], ["In", "4d", 0, 0.5, 0.25], ["O", "2a", 0, 0, 0], ["N", "2b", 0, 0, 0.5]]}}, "values": {"formation_energy_eV_per_atom": -1.115, "energy_above_hull_meV_per_atom": 101, "cohesive_energy_eV_per_atom": 5.77, "band_gap_eV": 0.0, "states_at_fermi_level_per_eV_per_atom": 0.84, "unenhanced_sommerfeld_coefficient_mJ_per_K2_per_mol_of_atoms": 1.97, "density_g_per_cm3": 7.3, "volume_Å3_per_atom": 18.35, "magnetic_order": "none", "dimensions_of_bonding": 3, "is_polar": false, "nearest_neighbours_Å": {"Zr–N": 2.19, "Zr–O": 2.21, "Zr–In": 3.11}, "neighbours": {"Zr1": "1 N at 2.35 Å, 1 O at 2.39 Å (N–Zr–O 180°), 4 In at 3.11 Å and 8 Zr (4 at 3.21 and 4 at 3.26 Å)", "Zr2": "1 N at 2.19 Å, 1 O at 2.21 Å (N–Zr–O 180°), 8 Zr at 3.09 to 3.26 Å and 4 In at 3.23 Å", "In": "12 Zr (4 at 3.11 and 8 at 3.23 Å) [cuboctahedron]", "O": "6 Zr (4 at 2.21 and 2 at 2.39 Å) [OZr₆ octahedron]", "N": "6 Zr (4 at 2.19 and 2 at 2.35 Å) [NZr₆ octahedron]"}, "lowest_mixture_of_other_formulas": [{"formula": "Zr3InN", "space_group": "Cmcm", "share_of_atoms": 0.5, "formation_energy_eV_per_atom": -1.06, "structure_is_by_analogy": true}, {"formula": "Zr5In3", "space_group": "I4/mcm", "share_of_atoms": 0.267, "formation_energy_eV_per_atom": -0.375, "structure_is_by_analogy": true}, {"formula": "ZrO", "space_group": "P-62m", "share_of_atoms": 0.133, "formation_energy_eV_per_atom": -2.905, "structure_is_by_analogy": true}, {"formula": "Zr2O", "space_group": "P-31m", "share_of_atoms": 0.1, "formation_energy_eV_per_atom": -1.985, "structure_is_from": "OQMD"}], "energy_above_that_mixture_meV_per_atom": 101}, "notes_on_the_results": {"notes": ["The formation energy is relative to ω-Zr (lower in r²SCAN than its usual form), tetragonal In, O₂ molecules and N₂ molecules.", "No lower state came from starting with parallel or opposed spins. The first, coarse run had moments, which died in the relaxation."]}, "run_times": {"relaxation_and_ground_state": ["The learned potential PET-MAD, first guess at the structure, which DFT may not use (10 atoms): 19 s on 4 vCPUs (AMD EPYC).", "r²SCAN single point, 11 runs (10 atoms): from 7 s (200 k-points, light settings) to 29 s (200 k-points, spin-polarised, light settings) on 4 vCPUs (AMD EPYC), summing to 2.8 min.", "r²SCAN single point, 8 runs (spin-polarised, light settings): from 8 s (20 atoms, 100 k-points) to 16 s (10 atoms, 200 k-points) on 16 vCPUs (AMD EPYC), summing to 91 s.", "r²SCAN relaxation, 2 runs (10 atoms, 200 k-points, spin-polarised): 13 s (7 steps) and 18 s (8 steps) on 16 vCPUs (AMD EPYC).", "r²SCAN single point with band energies (10 atoms, 245 k-points, bands at 114 k-points): 10 s on 16 vCPUs (AMD EPYC).", "Together these used 48 vCPU-minutes."]}}